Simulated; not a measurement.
{"fragment": "CCF", "formula": "C2F", "face": "Ir(100)", "about": "Part of a network of reactions for the thermal atomic layer deposition of Ir on itself. The slab was cut from the crystal at rev-vdW-DF2's lattice (a = 3.859 Å), and is 7.7 Å thick, with its lowest 60% of atoms held. In rev-vdW-DF2 its surface energy is 22% above that of the lowest face that was tried, (111). In rev-vdW-DF2's tests of this slab with Cl, CO and an adatom, a finer k-mesh than the energies' moved an energy of adsorption by up to 0.009 eV (0.5%), a wider cell (where the site was the same) by 0.02 eV (0.9%), and more held layers by 0.06 eV (3.3%), where the percentages are of those energies' mean size. This face is as it was cut. A real clean Ir(100) takes on a denser, nearly hexagonal top layer, which many adsorbates undo, and which wasn't calculated.", "method": "Plane-wave PAW DFT. rev-vdW-DF2 made the structures and vibrations, from starts that learned potentials proposed, and r²SCAN+rVV10, optB88-vdW and RPBE are single points on those structures. optB88-vdW is close kin to rev-vdW-DF2, so their agreement shows little, and RPBE has no dispersion, so it binds large fragments too weakly. A star marks what is adsorbed. Each fragment is alone in its cell on a clean face, where a film that grows is crowded and rough. Energies are electronic, with no zero-point energy unless they say so. The slab is Ir80, with its lowest 48 atoms held, in a cell of 1.19 nm² by 27.5 Å, with a dipole correction. Its k-mesh is 2×2 shifted for structures and 3×3 shifted for energies, which are extrapolated from a Gaussian smearing of 0.2 eV. Each energy had a search for lower electronic states. rev-vdW-DF2's also tested for a magnet, and the other methods have spin only where it found one. Free molecules and solids were relaxed in rev-vdW-DF2 too, in cells and meshes of their own, and each method has one cutoff for them and the slab. Atoms count as bonded within 1.22 times the sum of their covalent radii plus 0.1 Å, and hollows of different stacking aren't told apart. Wavenumbers are with the slab held still, so by the reduced mass the stretch of a bond to one of its atoms is too low, by up to about half where that atom is much the lighter.", "search": "The learned potential PET-MAD relaxed 112 starts, which were made by docking it at random sites. It then tried 64 changes to the lowest. Another learned potential relaxed 144 more starts. DFT relaxed 2 of the proposed structures.", "known_errors": ["Against 9 binding energies of H, O and small molecules on Ru, Rh and Ir, derived from measurements, the mean absolute error was 0.33 eV (29% of the mean size) in rev-vdW-DF2, 0.49 (43%) in r²SCAN+rVV10, 0.33 (29%) in optB88-vdW and 0.29 (25%) in RPBE. In rev-vdW-DF2, all of them were too strong. RPBE's error is mostly that of NH₃ and two alkanes, which it binds too weakly or not at all. In rev-vdW-DF2, 7 differences between them of over 0.2 eV (0.61 on average) were 25% off, and 100% had the right sign. So rev-vdW-DF2 missed our pass mark (0.2 eV and 25%, with differences under 50% off and 85% right in sign). Trends between faces are barely tested. No measured case had a halogen, a precursor or a large ligand, or was on Mo or a compound.", "A random 75 early fragments were searched again, about three times as hard and from another seed. In rev-vdW-DF2 that found a state over 0.1 eV lower (3% of a mean formation energy) in 6 of them, by at most 0.8 eV. The larger ones among them had had about 50 to 65 starts on PET-MAD, where later ones have 112."], "formation_energy_eV": {"reaction": "2 CH4(g) + HF(g) → CCF* + 4.5 H2(g)", "rev-vdW-DF2": 2.6, "r²SCAN+rVV10": 2.78, "optB88-vdW": 2.66, "RPBE": 3.41, "range": "0.81 eV, 28% of their mean size (0.18 eV without RPBE)", "signs": "agree"}, "in_rev-vdW-DF2": {"bonded": "C to 2 Ir (×2)", "bonds_to_the_slab_Å": {"C1–Ir(s)": [1.98, 1.98], "C2–Ir(s)": [2.08, 2.08]}, "own_bonds_Å": {"C1–C2": 1.44, "C2–F3": 1.34}, "bader_charge_e": -0.5, "bader_charges_e": {"C1": -0.29, "C2": 0.41, "F3": -0.61}, "work_function_eV": {"clean": 5.81, "with_it": 5.88}, "d_band_centre_of_the_bonded_atoms_when_clean_eV": -2.02, "largest_move_of_a_slab_atom_Å": 0.1, "wavenumbers_cm-1": "147 156 249 350 389 432 683 954 1235", "structure_Å": "C1 0.00 0.00 1.22; C2 0.00 1.40 1.55; F3 0.00 1.86 2.81; Ir(s) -1.38 -0.87 0.10; Ir(s) 1.38 -0.87 0.10; Ir(s) -1.36 1.92 0.07; Ir(s) 1.37 1.92 0.07"}, "run_times": ["a search for a fragment's poses with the learned potential PET-MAD (83 atoms): 323 s on 16 vCPUs (AMD EPYC).", "relaxations with a learned potential, and not DFT (83 atoms): 8 s on one shared H100.", "rev-vdW-DF2 relaxation of a slab, 3 runs (80 to 83 atoms): 58 to 557 s each on 16 vCPUs (AMD EPYC, Intel Xeon).", "rev-vdW-DF2 single point on a slab, with a search for lower electronic states, 3 runs (80 to 83 atoms): 70 to 1,053 s each on 16 vCPUs (AMD EPYC, Intel Xeon).", "r²SCAN+rVV10 single point on a slab, with a search for lower electronic states, 2 runs (80 to 83 atoms): 253 to 261 s each on 16 vCPUs (AMD EPYC).", "optB88-vdW single point on a slab, with a search for lower electronic states, 2 runs (80 to 83 atoms): 65 to 212 s each on 16 vCPUs (AMD EPYC, Intel Xeon).", "RPBE single point on a slab, with a search for lower electronic states, 2 runs (80 to 83 atoms): 49 to 72 s each on 16 vCPUs (AMD EPYC).", "rev-vdW-DF2 force constants of an adsorbate by finite differences in the DFT code (83 atoms): 444 s on 16 vCPUs (AMD EPYC)."]}